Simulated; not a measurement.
{"formula": "LiCuIn2Se4", "space_group": "I-4", "property": "effective masses", "method": {"name": "r²SCAN+rVV10 without spin–orbit coupling or phonons, as the bare bands' conductivity masses, averaged over each edge's carriers at 300 K", "program": "The DFT code and BoltzTraP2 26.3.1"}, "notes": ["A carrier's mass is the harmonic mean over directions.", "The distance to the next band is the least at one k-point, among the states within 0.1 eV of the edge.", "Spin–orbit coupling on its heavy atoms can change the masses markedly.", "Spin–orbit coupling splits a degenerate valence top, and can make the holes' density-of-states mass lighter.", "The remaining notes are on the crystal's structure and ground state.", "r²SCAN+rVV10 puts Cu's and Ag's filled d levels too high, so such a compound's gap is typically 0.6 to 1.1 eV too narrow, and can close."], "caution": "Some of these results are doubtful; see the notes after them.", "values": {"electron_mass_mₑ": 0.14, "electron_masses_by_direction_mₑ": {"in the ab plane": 0.13, "along c": 0.15}, "electron_density_of_states_mass_mₑ": 0.13, "effective_density_of_conduction_states_at_300_K_per_cm3": 1.2e+18, "conduction_bottom_at": "Γ", "distance_to_the_next_conduction_band_eV": 1.57, "hole_mass_mₑ": 1.1, "hole_masses_by_direction_mₑ": {"in the ab plane": 0.99, "along c": 1.2}, "hole_density_of_states_mass_mₑ": 2.9, "effective_density_of_valence_states_at_300_K_per_cm3": 1.3e+20, "valence_top_at": "Γ", "distance_to_the_next_valence_band_eV": 0.0}, "structure": {"cell": {"a": 5.832, "c": 11.72}, "sites": [["Li", "2a", 0, 0, 0], ["Cu", "2c", 0, 0.5, 0.25], ["In", "2b", 0, 0, 0.5], ["In", "2d", 0, 0.5, 0.75], ["Se", "8g", 0.2291, 0.257, 0.1281]], "relaxed_in": "r²SCAN+rVV10", "starting_structure": "a calculated one from the Materials Project"}, "ground_state": {"method": "r²SCAN+rVV10", "program": "dft", "energy_above_hull_meV_per_atom": 5, "magnetic_order": "none"}, "notes_on_the_results": {"notes": ["Two bands meet at the valence top, to within 5 meV.", "The gap of these bands, 0.83 eV, is well under HSE06's with spin–orbit coupling, 1.51, so a light band's mass is probably too light."], "on_the_method": {"known_error": "These bands' gap is far from HSE06's, which our tests don't cover, and a light band's mass can then be off by a factor of two or more."}}, "run_times": {"this_property": ["r²SCAN+rVV10 single point with band energies (8 atoms, 128 k-points, bands at 39 k-points): 27 s on 4 vCPUs (Intel Xeon).", "r²SCAN+rVV10 single point with band energies, 5 runs (8 atoms, 128 k-points): from 9 s (bands at 320 k-points) to 25 s (bands at 267 k-points) on 16 vCPUs, summing to 80 s.", "BoltzTraP2, band interpolation and Boltzmann transport (8 atoms, 4 bands, 782 irreducible k-points): 36 s on 4 vCPUs (AMD EPYC).", "Together these used 26 vCPU-minutes."]}}